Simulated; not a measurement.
{"formula": "Rb2Cu2PaSe4", "space_group": "C2/m", "property": "effective masses", "method": {"name": "r²SCAN+rVV10 without spin–orbit coupling or phonons, as the bare bands' conductivity masses, averaged over each edge's carriers at 300 K", "program": "The DFT code and BoltzTraP2 26.3.1", "known_error": "We have no test on magnets or on bands as narrow as its holes', whose masses depend strongly on the functional, and whose real carriers often hop as small polarons."}, "notes": ["A carrier's mass is the harmonic mean over directions.", "The distance to the next band is the least at one k-point, among the states within 0.1 eV of the edge.", "The masses are averaged over magnetic domains.", "The moments are held in their order, which a real crystal may have lost at 300 K. Another order, even of nearly the same energy, can halve or double a heavy mass.", "Values are capped at 50 mₑ. A heavier mass is only rough, and the interpolation's noise can make it far too light.", "In reality an actinide's 5f bands are much changed by spin–orbit coupling and by correlation, which are left out, so the figures for any edge that is made of them are only a rough guide.", "The remaining notes are on the crystal's structure and ground state.", "Few compounds of Pa have been made, so a missing competing phase is likelier than usual.", "A partly filled 5f shell has several states in r²SCAN, and a calculation can end in one that is up to 0.1 eV per atom above the lowest, with another gap and another ranking of the magnetic orders.", "r²SCAN puts the filled 5f levels of protactinium too high and the empty ones too low, so the real gap may be much wider than r²SCAN's.", "With spin–orbit coupling a gap in r²SCAN+rVV10 is usually too narrow, so it needn't be nearer the real one than the gap without.", "r²SCAN+rVV10 can choose the wrong magnetic order, or give one to a crystal that really has none."], "caution": "Some of these results are doubtful; see the notes after them.", "structure": {"cell": {"a": 14.985, "b": 4.135, "c": 8.034, "beta": 109.11}, "sites": [["Rb", "4i", 0.1376, 0, 0.5619], ["Cu", "4i", 0.3192, 0, 0.0118], ["Pa", "2a", 0, 0, 0], ["Se", "4i", 0.1997, 0, 0.1703], ["Se", "4i", 0.4779, 0, 0.2339]], "relaxed_in": "r²SCAN+rVV10", "starting_structure": "a calculated one from the Alexandria database"}, "values": {"electron_mass_mₑ": 1.9, "electron_masses_by_direction_mₑ": {"at 4° from c": 0.86, "along b": 3.0, "at 4° from the normal to the bc plane": 11}, "electron_density_of_states_mass_mₑ": 2.2, "effective_density_of_conduction_states_at_300_K_per_cm3": 8.2e+19, "distance_to_the_next_conduction_band_of_its_spin_eV": 0.21, "hole_mass_mₑ": "over 50", "hole_masses_by_direction_mₑ": {"along b": 34, "at 3° from a": "over 50", "at 3° from the normal to the ab plane": "over 50"}, "hole_density_of_states_mass_mₑ": 21, "effective_density_of_valence_states_at_300_K_per_cm3": 2.4e+21, "distance_to_the_next_valence_band_of_its_spin_eV": 0.53}, "ground_state": {"method": "r²SCAN+rVV10", "program": "dft", "energy_above_hull_meV_per_atom": 0, "magnetic_order": "antiferromagnetic"}, "notes_on_the_results": {"notes": ["Holes: 33.8 mₑ along b, 96 at 3° from a and 450 at 3° from the normal to the ab plane, with a harmonic mean of 71. Their density-of-states mass, with all bands and valleys, is 21.1 mₑ. At the edge's own wavevector, the next band of its spin lies 1.12 eV lower. Among the states within 0.1 eV of the edge, that vertical distance falls to about 0.53 eV.", "The gap of these bands, 0.60 eV, is well under HSE06's, 1.68, so their edges may be other states than the real ones, or have other shapes.", "The magnetic cell is twice as large as the crystal's primitive cell. That folds the bands, so the next band can be the same one, brought from another wavevector.", "The remaining notes are on the crystal's structure and ground state.", "The ground state's moments on protactinium are the spins alone, without the orbital moments that spin–orbit coupling brings. The real moments on protactinium, and their order, may be quite different, or they may vanish.", "Against the structure on which the magnetic orders were first compared, the lowest one's relaxation strains the crystal by up to 2.4%.", "The ground state's band edges weren't searched for again with spin–orbit coupling, so its gap with that may be too wide."]}, "run_times": {"this_property": ["r²SCAN+rVV10 single point with band energies, 6 runs (18 atoms, 240 k-points, spin-polarised): from 2.4 min (bands at 61 k-points) to 6.0 min (bands at 288 k-points) on 16 vCPUs (Intel Xeon), summing to 26 min.", "BoltzTraP2, band interpolation and Boltzmann transport (18 atoms, 10 bands, 576 irreducible k-points): 8 s on 4 vCPUs (AMD EPYC).", "Together these used 6.8 vCPU-hours."]}}